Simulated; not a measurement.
{"defect": "a vacancy of O", "passivant": "N", "place": "1.1 Å into the amorphous HfO₂ from interface 1, monolayer MoS₂ under amorphous HfO₂", "stack": "amorphous HfO₂ on monolayer MoS₂", "series": ["the passivants of one O vacancy (at O160, a vacancy of O) in a stack of amorphous HfO₂ on monolayer MoS₂, by the passivant", "N, at the vacancy that O160 leaves in a stack of amorphous HfO₂ on monolayer MoS₂, and in stacks of the same bonding, by the sheet's metal"], "model": "The clean cell has 198 atoms and is 12.7 × 11.0 Å in the plane. It repeats 6 Å of monolayer MoS₂ and 13 Å of amorphous HfO₂, with no vacuum. The periodic stack alternates unstrained monolayer MoS₂ with amorphous HfO₂, whose outermost O atoms are 11 Å apart, across van der Waals gaps. One S atom has a weak bond of 2.9 Å to an exposed Hf. The oxide's faces have 2.9 hydroxyl groups per nm². The oxide was melted and quenched alone, between flat walls, on the learned potential NEP89, and then annealed on the learned potential PET-MAD, while a restraint kept the film from polarising along the normal. This one was chosen from 8 that r²SCAN+rVV10 relaxed, by their energies, gaps, built-in fields and odd coordinations. r²SCAN+rVV10 aged it by keeping whichever of 252 local disturbances lowered it without ordering the glass further, and relaxed its atoms and its period. It is one model of many possible local structures.", "method": "Plane-wave PAW DFT in our DFT code, with waves that fade out about a cutoff of 510 eV and end at 561, the one k-point (¼, ¼, ¼) and 0.01 eV of Gaussian smearing. The meta-GGA r²SCAN and the screened hybrid HSE06 each relaxed all the atoms, at a fixed lattice. In this stack r²SCAN has rVV10 and HSE06 has D3(BJ), and the others have no dispersion. In the model that corrects for periodic images, the sheet has its bulk crystal's permittivities over one layer's spacing, and a further 0.6 Å of vacuum, with smoothed edges, parts it from the insulator on each side. That width was fitted to the far atoms' potentials in 58 charged states of such stacks with glasses, and in five with h-BN. The learned potential PET-MAD, which knows no charge, relaxed 58 starts of the bare defect and 84 with the passivant, and proposed their forms. Rough neutral single points, and then the relaxed states' orbitals, suggested which charges could be stable with the Fermi level between about -0.8 and 3.7 eV on HSE06's scale below. No charge past ±4 was tried, nor past ±2 in a cell that differs from the clean one only by an O atom or an added H. This case is an exception, as its search went on to +5. r²SCAN relaxed the likeliest forms, and any that were built by rule, with the charge +2, +1 or 0 when bare and +5, +4, +3, +2, +1, 0 or −1 with the passivant. In each charge that the bare defect or the passivated one held, it also relaxed any new form among the lowest two that another learned potential found from those forms and 32 or more distortions. For the bare and the passivated defect that search had two rounds, whose starts and forms are counted together, repeats included. The second had more and other distortions, and handed up to twice as many forms to r²SCAN. There were also starts with the guest bonded to nearby O atoms, as nitrite, sulfite or selenite, and with any H of its own as a proton beside it. At the last, a form with another O on the guest's site also counted if the guest was near that site and bonded to that O, or about as near as in the form that it replaced. At the last, one or more charges were also relaxed from the next charge's atoms. In the end each charge's Gaussian was moved across the layers from the defect's centre, by its fitted dipole over that charge and by 4 Å at most. The dipole was fitted again there, and that correction is the one used unless it gave a lower energy. The forms were then ranked again. HSE06 relaxed the lowest of them, and further starts. Each charge's lowest state was then solved again with a free spin and a search for lower electronic states. A charge counts only if it stays at the defect, and its periodic images are removed by this study's own solution of Komsa and Pasquarello's model for layered dielectrics. The single points are only of the charges that HSE06 holds. So small a cell can't show a shallow level. A layer's band edges are calculated apart, in the same functional on a k-mesh, and lined up by the potential at its inner atoms. They are the bulk material's, and lack a thin layer's confinement, though a monolayer's are those of the lone sheet. A crystal's have r²SCAN's shift from spin–orbit coupling, which nothing else has, and a glass's lie in the tails of its bands. No energy has vibrations or temperature.", "known_errors": "Against 10 measured activation energies of H₂'s reaction with dangling bonds and of the H's loss, with zero-point terms, HSE06 was 0.35 eV off on average (16% of their size). That missed our marks, but beat predicting no change between like cases. The others' mean misses were: HISS 0.36 eV (17%), r²SCAN 0.39 eV (18%). At the Si and Ge of a channel, its barriers counted from H₂ in the gas were on average 0.33 eV too low (21%), and its energies to free an H atom 0.48 eV too high (18%). Some of the measured barriers count from H₂ dissolved in the oxide, which could move that first error by 0.1 eV (6%) either way. Those are all in Si, SiGe, SiC or SiO₂, and no other material's, passivant's or step's energy was checked. r²SCAN's anharmonic X–H stretches were on average 2.6% from 12 measured ones, some of them on free surfaces. That failed our check, as it did no better between like cases than predicting no change. Against 10 measured levels of dangling bonds at Si and SiC under SiO₂, HSE06 was 0.58 eV off on average (28% of the gap). That failed our check, as it did no better between like cases than predicting no change. On Si its +1/0 levels were on average 0.31 eV too low (28%), and its 0/−1 levels 0.13 eV too high (12%). On SiC those of a C adatom over a second-layer C, which may not be the measured centre, were 2.01 eV too high (62%). Against 46 measured levels of main-group defects in bulk crystals, placed in the middle of such stacks' channels, HSE06 gave a value for 43, and was 0.13 eV off on average (7% of the gap). That missed our marks, but beat predicting no change between like cases. Against 24 measured levels of transition metals placed likewise, HSE06 was 0.18 eV off on average (13% of the gap). That passed our check. Against 9 measured levels in insulators, which are less surely assigned, HSE06 gave a value for 7, and was 0.54 eV off on average (8% of the insulator's calculated gap), mostly too low. That missed our marks, but beat predicting no change between like cases. Against 36 measured valence offsets at insulators, HSE06 was 0.73 eV off on average (36% of their size), mostly too low. That missed our marks, but beat predicting no change between like cases. HSE06's isotropic hyperfine couplings were a median of 22% from 9 measured ones. That missed our marks, but beat predicting no change between like cases. A 4×4 k-mesh moved r²SCAN's formation energies of seven defects by up to 0.03 eV (about 1%) in a stack on Si that is 12 Å wide, and a Si vacancy's by 0.18 eV (about 5%) in one of 11 Å. The search for forms had one round unless the method says two, and it can miss a lower one, above all in a glass. After one round, a harder search put some charge over 0.1 eV lower in r²SCAN in 18 of 70 random defects, by 0.55 eV on average (19% of those formation energies) and up to 1.3. After two, a third round did so in 8 of 50 others, by 0.47 eV on average (23% of those formation energies) and up to 1.0. A state with fewer than two unpaired electrons had our DFT code's light search for lower electronic states, and its standard one lowered none of 180 such states. In 139 defects, VASP's r²SCAN levels on the same structures differed by 0.02 eV on average (0.8% of the first layer's HSE06 gap). In 73 cases drawn at random, a wider search from another seed found a passivated form over 0.1 eV lower in r²SCAN for 21, by up to 3.44 eV (74% of its binding energy). In 69 cases, VASP's r²SCAN binding energy on the same structures differed by 0.03 eV on average (0.5%).", "notes": ["In HSE06's charge +5, +4 and +3 the passivated vacancy has moved or spread, by the test that the bare one has. Such a charge's energies and levels include that rearrangement.", "Where a charge has rebonded, that goes into its binding and reaction energies too.", "At a level outside the gap of monolayer MoS₂, one of the two charges would in time give its carrier to those bands. It stays at the defect here, since this thin cell's gap is wider or its own atoms hold it.", "Bare: In HSE06's charge +2 every held start rebonded, so that the defect left the site at which it was made, or spread into the glass. A level to a charge that stayed includes that rearrangement, which needn't be undone when the carrier returns.", "Bare: In HSE06's charge 0 a neighbouring S has moved into the vacant site and left its own, which makes another defect. So a level between such a charge and another joins two different defects.", "Bare: In HSE06's charge 0 the whole sheet has slid along the film, as only so small a cell allows. That is in its energy.", "Bare: No vacancy was annealed. An ionic glass can close up around an ionised one, so charge +2 may reach lower forms, which would raise its levels. In two bulk cells of amorphous IGZO, anneals gained 0.5 to 0.9 eV, though much of that may have been the glass's own ageing.", "Bare: The defect may have further levels in its own layer's wider gap, since a charge whose orbital lies in the bands of monolayer MoS₂ can't be kept on it here.", "With the passivant: In HSE06 these atoms have left their sites in the clean stack, by up to 2.3 Å: in charge +5, +4 and +2, N199 and O95; in charge +3, N199. The energies and levels of such a charge include that rearrangement.", "With the passivant: In HSE06's charge +5 the stack has rebonded well beyond the defect, and an atom over 5 Å away has moved by over 1 Å. Its energy and levels include that rearrangement.", "With the passivant: r²SCAN has charge 0 lowest in part or all of the gap, and no HSE06 run of it stayed at the defect. So the other functionals' lowest held charges may not be the stable ones.", "With the passivant: The defect may have further levels in its own layer's wider gap, since a charge whose orbital lies in the bands of monolayer MoS₂ can't be kept on it here.", "Bare: In HSE06's charge 0 the atoms that have moved or rebonded reach nearly or right across the cell, so that form may need its own periodic images. "], "conventions": "Edges, levels and orbitals count from each functional's own valence edge of monolayer MoS₂, where that layer comes nearest to the bare defect. A built-in field makes that edge vary with depth, which moves any energy that changes the charge. A binding energy is what it takes to remove the passivant, and a reaction energy is negative where passivation gives energy off. An energy at an edge or at mid-gap has the Fermi level there in monolayer MoS₂, and each defect in its lowest held charge. Atoms keep their numbers in the clean stack, added ones follow those, and z runs across the layers. Each near atom is at its periodic image nearest the defect, so a bond may cross the cell's edge. An IAO charge is an atom's charge in our DFT code's intrinsic atomic orbitals.", "band_edges_eV": {"HSE06": {"monolayer MoS₂": {"valence": 0.0, "conduction": 2.12}, "amorphous HfO₂": {"valence": -0.83, "conduction": 4.73}}, "HISS": {"monolayer MoS₂": {"valence": 0.0, "conduction": 2.14}, "amorphous HfO₂": {"valence": -1.26, "conduction": 5.1}}, "TASK": {"monolayer MoS₂": {"valence": 0.0, "conduction": 1.76}, "amorphous HfO₂": {"valence": -0.36, "conduction": 4.95}}, "r²SCAN": {"monolayer MoS₂": {"valence": 0.0, "conduction": 1.73}, "amorphous HfO₂": {"valence": -0.42, "conduction": 3.99}}}, "binding_energy_eV": {"against a free N atom": {"with both in charge +2": {"HSE06": 1.71, "HISS": 1.14, "r²SCAN": 1.89}, "at the valence edge": {"HSE06": 4.17, "HISS": 3.8, "r²SCAN": 2.92}, "at mid-gap": {"HSE06": 2.33, "HISS": 1.69, "r²SCAN": 2.59}, "at the conduction edge": {"HSE06": 3.39, "HISS": 2.77, "r²SCAN": 3.56}}}, "reaction_energy_at_mid-gap_eV": {"exchanging atoms with N₂ molecules": {"HSE06": 2.57, "HISS": 3.0, "r²SCAN": 2.21}, "from NH₃, giving off 3/2 H₂": {"HSE06": 3.69, "HISS": 4.22, "r²SCAN": 3.2}}, "effect on the gap of monolayer MoS₂": {"bare, it has the charge +2 across the gap, as a fixed charge or an ionised donor; with the passivant, it has a deep level in the gap, though the search didn't reach charge +7, which may be lower": ["HSE06", "HISS", "TASK", "r²SCAN"]}, "lowest_held_charges_as_the_Fermi_level_rises_through_that_gap": {"bare": {"HSE06": ["+2"], "HISS": ["+2"], "TASK": ["+2"], "r²SCAN": ["+2"]}, "passivated": {"HISS": ["+5", "+1"], "TASK": ["+5", "+1"], "r²SCAN": ["+5", "+1", "0"]}}, "charge_transition_levels_eV": {"bare": {"+2/0": {"HSE06": 3.25, "TASK": 2.92, "r²SCAN": 2.66}}, "passivated": {"+5/+4, which are never the lowest together in HSE06": {"HSE06": 1.07, "HISS": 0.99, "TASK": 1.06, "r²SCAN": 0.71}, "+5/+1": {"HSE06": 0.72, "HISS": 0.8, "TASK": 0.33, "r²SCAN": 0.3}, "+4/+3, which are never the lowest together in HSE06": {"TASK": 0.04}, "+3/+2, which are never the lowest together in HSE06": {"HSE06": 0.82, "HISS": 0.93, "TASK": -0.05, "r²SCAN": 0.17}, "+2/+1, which are never the lowest together in HSE06": {"HSE06": 0.44, "HISS": 0.52, "TASK": 0.28, "r²SCAN": 0.17}, "+1/0": {"r²SCAN": 1.62}, "+1/−1": {"HSE06": 2.17, "TASK": 2.13, "r²SCAN": 1.77}}}, "agreement_of_the_functionals": {"spread_of_the_binding_energy_at_mid-gap": "0.90 eV, or 39% of HSE06's binding energy", "all_give_the_reaction_with_the_elements_one_sign": true}, "bare_at_mid-gap_in_HSE06": [{"charge": "+2", "net_spin_moment_mu_B": 0, "atoms": [{"atom": "Hf69", "bonds_angstrom": {"O129": 1.959, "O190": 2.096, "O95": 2.114, "O124": 2.138, "O178": 2.187, "O166": 2.296}, "iao_charge": 1.61, "iao_charge_in_the_clean_stack": 1.56}, {"atom": "Hf75", "bonds_angstrom": {"O128": 1.949, "O166": 2.024, "O143": 2.033, "O95": 2.09, "O139": 2.105, "O132": 2.694}, "iao_charge": 1.52, "iao_charge_in_the_clean_stack": 1.46}, {"atom": "Hf52", "bonds_angstrom": {"O186": 2.05, "O174": 2.057, "O108": 2.079, "O168": 2.123, "O143": 2.133, "O159": 2.182}, "iao_charge": 1.58, "iao_charge_in_the_clean_stack": 1.61}, {"atom": "O95", "bonds_angstrom": {"Hf75": 2.09, "Hf69": 2.114, "Hf77": 2.18}, "bond_angles_degrees": [102.2, 107.4, 144.3], "iao_charge": -0.8, "iao_charge_in_the_clean_stack": -0.81}, {"atom": "Hf74", "bonds_angstrom": {"O99": 1.935, "O139": 1.972, "O144": 2.049, "O162": 2.068, "O98": 2.107}, "iao_charge": 1.55, "iao_charge_in_the_clean_stack": 1.54}, {"atom": "O143", "bonds_angstrom": {"Hf75": 2.033, "Hf67": 2.112, "Hf52": 2.133}, "bond_angles_degrees": [101.4, 121.4, 137.1], "iao_charge": -0.79, "iao_charge_in_the_clean_stack": -0.79}], "distances_across_the_defect_angstrom": {"Hf69–Hf75": 3.39}, "new_bonds_angstrom": {"Hf52–O143": 2.13, "Hf69–O95": 2.11, "Hf75–O132": 2.69}, "broken_bonds_angstrom": {"Hf52–O95": 3.86, "Hf74–O143": 3.5}, "largest_move_of_a_host_atom_angstrom": {"within 5 Å": 1.63, "beyond": 0.58}, "included_correction_for_periodic_images_eV": 0.24}], "passivated_in_HSE06": [{"charge": "+5", "net_spin_moment_mu_B": 0, "atoms": [{"atom": "N199", "bonds_angstrom": {"O95": 1.229, "O139": 1.241, "Hf75": 2.312}, "bond_angles_degrees": [113.9, 117.5, 128.3], "iao_charge": 0.35}, {"atom": "Hf50", "bonds_angstrom": {"O152": 2.022, "O106": 2.048, "O179": 2.063, "O118": 2.081, "O107": 2.15, "O134": 2.171, "O115": 2.757}, "iao_charge": 1.52, "iao_charge_in_the_clean_stack": 1.5}, {"atom": "O151", "bonds_angstrom": {"Hf85": 2.007, "Hf71": 2.039, "Hf65": 2.183}, "bond_angles_degrees": [102.4, 114.3, 142.7], "iao_charge": -0.71}, {"atom": "Hf52", "bonds_angstrom": {"O174": 2.003, "O108": 2.044, "O186": 2.056, "O168": 2.119, "O159": 2.133, "O143": 2.66}, "iao_charge": 1.62, "iao_charge_in_the_clean_stack": 1.61}, {"atom": "O95", "bonds_angstrom": {"N199": 1.229, "Hf69": 2.319}, "bond_angles_degrees": [122.9], "iao_charge": -0.33, "iao_charge_in_the_clean_stack": -0.81}, {"atom": "Hf73", "bonds_angstrom": {"O105": 1.974, "O178": 1.995, "O157": 2.037, "O170": 2.052, "O124": 2.068}, "iao_charge": 1.56, "iao_charge_in_the_clean_stack": 1.51}, {"atom": "O141", "bonds_angstrom": {"Hf77": 2.129, "Hf58": 2.149, "Hf79": 2.199, "Hf63": 2.354}, "bond_angles_degrees": [88.6, 97.3, 99.4, 102.1, 103.1, 155.9], "iao_charge": -0.8, "iao_charge_in_the_clean_stack": -0.83}, {"atom": "Hf75", "bonds_angstrom": {"O128": 1.926, "O166": 1.989, "O132": 2.034, "O143": 2.081, "O99": 2.272, "N199": 2.312}, "iao_charge": 1.43, "iao_charge_in_the_clean_stack": 1.46}], "new_bonds_angstrom": {"Hf58–O159": 2.5, "Hf69–O95": 2.32, "Hf75–O99": 2.27, "Hf75–O132": 2.03, "Hf75–N199": 2.31, "Hf77–O121": 2.12, "Hf77–O141": 2.13, "Hf93–O130": 2.27, "O95–N199": 1.23, "O139–N199": 1.24}, "broken_bonds_angstrom": {"Hf50–O151": 3.04, "Hf52–O95": 4.49, "Hf73–O141": 3.37, "Hf75–O95": 3.22, "Hf75–O139": 3.04, "Hf77–O95": 3.73, "Hf77–O139": 3.24}, "largest_move_of_a_host_atom_angstrom": {"within 5 Å": 2.3, "beyond": 1.1}, "localised_orbitals": [{"eV": 1.99, "spin": "both", "filling": 0.0, "share_on_the_near_atoms": 0.93, "largest_shares": {"N199": 0.41, "O95": 0.21, "O139": 0.19}}], "included_correction_for_periodic_images_eV": 1.28}, {"charge": "+4", "net_spin_moment_mu_B": 1, "atoms": [{"atom": "N199", "bonds_angstrom": {"O95": 1.299, "O139": 1.342, "Hf75": 2.249}, "bond_angles_degrees": [113.0, 117.5, 121.5], "iao_charge": 0.12}, {"atom": "Hf52", "bonds_angstrom": {"O174": 2.008, "O108": 2.045, "O186": 2.053, "O168": 2.097, "O159": 2.107, "O143": 2.699}, "iao_charge": 1.62, "iao_charge_in_the_clean_stack": 1.61}, {"atom": "O95", "bonds_angstrom": {"N199": 1.299, "Hf69": 2.115}, "bond_angles_degrees": [130.7], "iao_charge": -0.44, "iao_charge_in_the_clean_stack": -0.81}, {"atom": "Hf73", "bonds_angstrom": {"O105": 1.993, "O178": 1.996, "O157": 2.034, "O170": 2.066, "O124": 2.07, "O137": 2.767}, "iao_charge": 1.55, "iao_charge_in_the_clean_stack": 1.51}, {"atom": "O141", "bonds_angstrom": {"Hf58": 2.099, "Hf77": 2.184, "Hf79": 2.282, "Hf63": 2.286}, "bond_angles_degrees": [89.3, 98.0, 98.7, 103.3, 104.0, 154.8], "iao_charge": -0.8, "iao_charge_in_the_clean_stack": -0.83}, {"atom": "Hf75", "bonds_angstrom": {"O128": 1.935, "O166": 1.982, "O132": 2.065, "O143": 2.11, "O99": 2.23, "N199": 2.249}, "iao_charge": 1.45, "iao_charge_in_the_clean_stack": 1.46}, {"atom": "O139", "bonds_angstrom": {"N199": 1.342, "Hf74": 2.253, "Hf77": 2.452}, "bond_angles_degrees": [107.0, 116.6, 125.5], "iao_charge": -0.48, "iao_charge_in_the_clean_stack": -0.79}, {"atom": "Hf77", "bonds_angstrom": {"O183": 1.957, "O138": 1.977, "O168": 2.077, "O141": 2.184, "O121": 2.21, "O139": 2.452}, "iao_charge": 1.57, "iao_charge_in_the_clean_stack": 1.57}], "new_bonds_angstrom": {"Hf69–O95": 2.12, "Hf73–O137": 2.77, "Hf75–O99": 2.23, "Hf75–O132": 2.06, "Hf75–N199": 2.25, "Hf77–O121": 2.21, "Hf77–O141": 2.18, "Hf93–O130": 2.28, "O95–N199": 1.3, "O139–N199": 1.34}, "broken_bonds_angstrom": {"Hf52–O95": 4.32, "Hf73–O141": 3.41, "Hf75–O95": 3.13, "Hf75–O139": 3.11, "Hf77–O95": 3.4}, "largest_move_of_a_host_atom_angstrom": {"within 5 Å": 2.06, "beyond": 0.83}, "hirshfeld_spins": {"N199": 0.52, "O95": 0.19, "O139": 0.15}, "hyperfine_couplings_MHz": [{"atom": "N199", "isotope": "N-14", "isotropic": 47.7, "principal_values": [10.7, 11.7, 120.6]}, {"atom": "O95", "isotope": "O-17", "isotropic": -23.8, "principal_values": [-89.7, 8.2, 10.2]}, {"atom": "O139", "isotope": "O-17", "isotropic": -26.2, "principal_values": [-78.9, -1.3, 1.5]}, {"atom": "Hf75", "isotope": "Hf-177", "isotropic": -8.3, "principal_values": [-10.2, -8.9, -5.8]}], "localised_orbitals": [{"eV": 0.05, "spin": "up", "filling": 1.0, "share_on_the_near_atoms": 0.71, "largest_shares": {"N199": 0.3, "O95": 0.17}}], "included_correction_for_periodic_images_eV": 0.81}, {"charge": "+3", "net_spin_moment_mu_B": 0, "atoms": [{"atom": "N199", "bonds_angstrom": {"O95": 1.43, "O166": 1.474, "Hf69": 2.191, "Hf75": 2.201}, "bond_angles_degrees": [67.0, 68.9, 99.1, 105.4, 110.3, 162.8]}, {"atom": "Hf52", "bonds_angstrom": {"O174": 2.057, "O186": 2.059, "O108": 2.068, "O168": 2.094, "O143": 2.097, "O159": 2.252}, "iao_charge": 1.58, "iao_charge_in_the_clean_stack": 1.61}, {"atom": "O95", "bonds_angstrom": {"N199": 1.43, "Hf69": 2.142, "Hf77": 2.284}, "bond_angles_degrees": [72.6, 123.9, 144.3], "iao_charge": -0.52, "iao_charge_in_the_clean_stack": -0.81}, {"atom": "Hf73", "bonds_angstrom": {"O105": 2.015, "O178": 2.021, "O157": 2.032, "O170": 2.041, "O124": 2.097, "O137": 2.566}, "iao_charge": 1.54, "iao_charge_in_the_clean_stack": 1.51}, {"atom": "O141", "bonds_angstrom": {"Hf58": 2.084, "Hf79": 2.117, "Hf63": 2.119}, "bond_angles_degrees": [103.3, 105.4, 150.2], "iao_charge": -0.78, "iao_charge_in_the_clean_stack": -0.83}, {"atom": "Hf74", "bonds_angstrom": {"O99": 1.982, "O139": 1.985, "O162": 2.042, "O144": 2.043, "O98": 2.046}, "iao_charge": 1.57, "iao_charge_in_the_clean_stack": 1.54}, {"atom": "O143", "bonds_angstrom": {"Hf67": 2.061, "Hf52": 2.097, "Hf75": 2.137}, "bond_angles_degrees": [101.2, 109.4, 149.3], "iao_charge": -0.79, "iao_charge_in_the_clean_stack": -0.79}, {"atom": "Hf75", "bonds_angstrom": {"O128": 1.949, "O139": 2.113, "O166": 2.117, "O143": 2.137, "O132": 2.152, "O99": 2.182, "N199": 2.201}, "iao_charge": 1.47, "iao_charge_in_the_clean_stack": 1.46}], "new_bonds_angstrom": {"Hf52–O143": 2.1, "Hf58–O159": 2.48, "Hf69–O95": 2.14, "Hf69–N199": 2.19, "Hf73–O137": 2.57, "Hf75–O99": 2.18, "Hf75–O132": 2.15, "Hf75–N199": 2.2, "Hf93–O130": 2.32, "O95–N199": 1.43, "O166–N199": 1.47}, "broken_bonds_angstrom": {"Hf52–O95": 3.34, "Hf73–O141": 3.35, "Hf74–O143": 3.39, "Hf75–O95": 2.93}, "largest_move_of_a_host_atom_angstrom": {"within 5 Å": 1.22, "beyond": 0.71}, "included_correction_for_periodic_images_eV": 0.55}, {"charge": "+2", "net_spin_moment_mu_B": 1, "atoms": [{"atom": "N199", "bonds_angstrom": {"S2": 1.552, "Hf69": 2.386, "Hf75": 2.809}, "bond_angles_degrees": [76.7, 135.8, 146.4], "iao_charge": -0.73}, {"atom": "Hf52", "bonds_angstrom": {"O174": 2.008, "O108": 2.038, "O186": 2.057, "O159": 2.079, "O168": 2.111}, "iao_charge": 1.6, "iao_charge_in_the_clean_stack": 1.61}, {"atom": "O95", "bonds_angstrom": {"Hf75": 2.085, "Hf77": 2.1, "Hf69": 2.134}, "bond_angles_degrees": [100.4, 102.9, 155.0], "iao_charge": -0.79, "iao_charge_in_the_clean_stack": -0.81}], "new_bonds_angstrom": {"S2–N199": 1.55, "Hf69–O95": 2.13, "Hf69–N199": 2.39, "Hf75–N199": 2.81}, "broken_bonds_angstrom": {"Hf52–O95": 3.56}, "largest_move_of_a_host_atom_angstrom": {"within 5 Å": 1.3, "beyond": 0.48}, "hirshfeld_spins": {"N199": 0.57, "Mo1": 0.17, "Mo9": 0.11}, "hyperfine_couplings_MHz": [{"atom": "N199", "isotope": "N-14", "isotropic": 24.1, "principal_values": [-9.0, -6.5, 87.9]}, {"atom": "S2", "isotope": "S-33", "isotropic": -24.2, "principal_values": [-27.8, -23.4, -21.3]}, {"atom": "Mo1", "isotope": "Mo-95", "isotropic": -11.6, "principal_values": [-22.9, -12.7, 0.8]}, {"atom": "Mo9", "isotope": "Mo-95", "isotropic": -12.1, "principal_values": [-20.8, -12.1, -3.3]}], "localised_orbitals": [{"eV": 0.89, "spin": "down", "filling": 0.0, "share_on_the_near_atoms": 0.83, "largest_shares": {"N199": 0.4, "Mo1": 0.15, "Mo9": 0.1, "S2": 0.09}}], "included_correction_for_periodic_images_eV": 0.2}, {"charge": "+1", "net_spin_moment_mu_B": 0, "atoms": [{"atom": "N199", "bonds_angstrom": {"S2": 1.541, "Hf69": 2.289, "Hf75": 2.465}, "bond_angles_degrees": [82.2, 134.8, 142.9], "iao_charge": -0.99}, {"atom": "Hf52", "bonds_angstrom": {"O174": 2.013, "O108": 2.045, "O186": 2.072, "O159": 2.08, "O168": 2.109}, "iao_charge": 1.62, "iao_charge_in_the_clean_stack": 1.61}, {"atom": "O95", "bonds_angstrom": {"Hf77": 2.09, "Hf75": 2.114, "Hf69": 2.186}, "bond_angles_degrees": [93.4, 101.0, 147.8], "iao_charge": -0.82, "iao_charge_in_the_clean_stack": -0.81}], "new_bonds_angstrom": {"S2–N199": 1.54, "Hf69–O95": 2.19, "Hf69–N199": 2.29, "Hf75–N199": 2.47}, "broken_bonds_angstrom": {"Hf52–O95": 3.21}, "largest_move_of_a_host_atom_angstrom": {"within 5 Å": 1.02, "beyond": 0.52}, "localised_orbitals": [{"eV": 0.02, "spin": "both", "filling": 1.0, "share_on_the_near_atoms": 0.47, "largest_shares": {"N199": 0.23, "Mo1": 0.11, "S2": 0.08, "Mo9": 0.06}}], "included_correction_for_periodic_images_eV": 0.05, "near_atoms_angstrom": {"N199": [0.0, 0.0, 0.0], "S2": [-0.16, -0.1, -1.53], "Hf69": [1.1, -0.92, 1.78], "Hf75": [-1.06, 1.34, 1.78], "O95": [1.0, 1.22, 2.22], "O166": [-0.97, -0.4, 2.75], "O190": [-0.11, -2.73, 1.48], "O128": [-2.78, 1.06, 0.89], "S10": [1.39, 2.64, -1.6], "S7": [2.99, -0.12, -1.63], "O139": [-0.45, 3.22, 1.1], "O127": [-2.88, -1.89, 0.79], "Mo9": [-0.21, 1.73, -3.13], "Mo6": [1.39, -1.04, -3.13], "S27": [1.36, -2.9, -1.64], "S4": [-1.85, 2.65, -1.67], "O124": [3.21, -0.42, 1.72], "Hf77": [1.63, 3.15, 1.73], "O168": [1.72, 3.68, 3.71], "O108": [-0.12, 0.71, 5.6], "Hf52": [1.0, 2.38, 5.21], "O174": [-0.44, 3.75, 5.57], "O159": [2.94, 2.59, 5.94], "O186": [0.84, 2.41, 7.27]}}, {"charge": "−1", "net_spin_moment_mu_B": 0, "atoms": [{"atom": "N199", "bonds_angstrom": {"S2": 1.662, "Hf69": 2.156, "Hf75": 2.188}, "bond_angles_degrees": [92.3, 125.4, 132.0], "iao_charge": -0.97}], "new_bonds_angstrom": {"S2–N199": 1.66, "Hf52–O143": 2.43, "Hf58–O159": 2.53, "Hf69–N199": 2.16, "Hf75–N199": 2.19}, "largest_move_of_a_host_atom_angstrom": {"within 5 Å": 0.79, "beyond": 0.51}, "localised_orbitals": [{"eV": 1.98, "spin": "both", "filling": 1.0, "share_on_the_near_atoms": 0.32, "largest_shares": {"Mo1": 0.17, "S2": 0.08, "N199": 0.07, "Mo9": 0.06}}], "included_correction_for_periodic_images_eV": 0.09}], "higher_forms_with_the_passivant": {"charge +5": {"HSE06": [{"eV_higher": 0.06, "net_spin_moment_mu_B": 0, "new_bonds_angstrom": {"S39–Hf73": 2.98, "Hf52–O143": 2.15, "Hf58–O159": 2.41, "Hf69–O95": 2.0, "Hf69–O105": 2.03, "Hf69–O110": 2.27, "Hf69–N199": 2.83, "Hf73–O137": 2.26, "Hf74–O138": 2.17, "Hf75–O99": 2.0, "Hf75–O132": 2.15, "Hf92–O145": 2.34, "O166–N199": 1.33, "O190–N199": 1.18}, "broken_bonds_angstrom": {"Hf50–O151": 3.04, "Hf63–O190": 3.53, "Hf67–O144": 2.87, "Hf69–O166": 3.46, "Hf69–O190": 3.63, "Hf73–O105": 3.36, "Hf73–O141": 3.86, "Hf74–O143": 3.7, "Hf75–O95": 3.51, "Hf92–O98": 3.21, "Hf94–O144": 3.25}}], "r²SCAN": [{"eV_higher": 0.08, "net_spin_moment_mu_B": 0, "new_bonds_angstrom": {"S39–Hf73": 2.93, "Hf58–O159": 2.4, "Hf69–O95": 2.0, "Hf69–O105": 2.05, "Hf69–O110": 2.28, "Hf69–N199": 2.79, "Hf73–O137": 2.27, "Hf74–O138": 2.18, "Hf75–O99": 2.01, "Hf75–O132": 2.16, "Hf92–O145": 2.36, "O166–N199": 1.36, "O190–N199": 1.19}, "broken_bonds_angstrom": {"Hf63–O190": 3.52, "Hf67–O144": 2.84, "Hf69–O166": 3.43, "Hf69–O190": 3.61, "Hf73–O105": 3.35, "Hf73–O141": 3.87, "Hf74–O143": 3.7, "Hf75–O95": 3.48, "Hf92–O98": 3.19, "Hf94–O144": 3.25}}, {"eV_higher": 2.05, "net_spin_moment_mu_B": 0, "new_bonds_angstrom": {"Hf69–O95": 2.08, "Hf73–O137": 2.64, "Hf75–O99": 2.21, "Hf75–O132": 2.13, "Hf83–O143": 2.16, "Hf89–O166": 2.56, "Hf92–O145": 2.49, "Hf93–O130": 2.35, "O128–N199": 1.33, "O166–N199": 1.28}, "broken_bonds_angstrom": {"Hf52–O95": 3.94, "Hf67–O143": 3.14, "Hf73–O141": 3.21, "Hf74–O143": 4.38, "Hf83–O166": 3.03, "Hf92–O174": 3.4}}, {"eV_higher": 3.39, "net_spin_moment_mu_B": 0, "new_bonds_angstrom": {"S7–Hf69": 3.01, "Hf59–O128": 2.22, "Hf63–O129": 2.7, "Hf69–O95": 2.06, "Hf69–O183": 2.12, "Hf74–O138": 2.19, "Hf75–O99": 2.15, "Hf75–O132": 2.26, "Hf75–N199": 2.16, "Hf77–O121": 2.18, "Hf83–O143": 2.62, "Hf89–O126": 2.58, "Hf89–O166": 2.62, "Hf92–O145": 2.39, "Hf93–O130": 2.23, "O95–O129": 1.47, "O166–N199": 1.59, "O190–N199": 1.34}, "broken_bonds_angstrom": {"Hf52–O95": 3.31, "Hf59–O120": 3.21, "Hf59–O155": 3.24, "Hf63–O190": 3.84, "Hf69–O129": 2.87, "Hf69–O166": 3.32, "Hf74–O143": 3.86, "Hf75–O95": 3.96, "Hf77–O95": 4.12, "Hf79–O169": 3.04, "Hf89–O190": 3.29, "Hf92–O174": 3.36, "Hf93–O180": 3.29, "Hf94–O144": 3.34}}]}, "charge +4": {"HSE06": [{"eV_higher": 0.2, "net_spin_moment_mu_B": 1, "new_bonds_angstrom": {"S39–Hf73": 3.04, "Hf50–O115": 2.64, "Hf52–O143": 2.16, "Hf58–O159": 2.36, "Hf69–O95": 2.0, "Hf69–O105": 2.09, "Hf69–N199": 2.4, "Hf73–O137": 2.24, "Hf74–O138": 2.25, "Hf75–O99": 2.09, "Hf75–O132": 2.13, "Hf92–O145": 2.36, "O166–N199": 1.43, "O190–N199": 1.26}, "broken_bonds_angstrom": {"Hf50–O151": 3.1, "Hf63–O190": 3.45, "Hf69–O166": 3.08, "Hf69–O190": 3.27, "Hf73–O105": 3.24, "Hf73–O141": 3.84, "Hf74–O143": 3.46, "Hf75–O95": 3.44, "Hf92–O174": 3.15, "Hf94–O144": 3.02}}], "r²SCAN": [{"eV_higher": 0.18, "net_spin_moment_mu_B": 1, "new_bonds_angstrom": {"S39–Hf73": 2.98, "Hf50–O115": 2.64, "Hf58–O159": 2.35, "Hf69–O95": 1.99, "Hf69–O105": 2.09, "Hf69–N199": 2.41, "Hf73–O137": 2.25, "Hf74–O138": 2.26, "Hf75–O99": 2.1, "Hf75–O132": 2.14, "Hf92–O145": 2.37, "O166–N199": 1.49, "O190–N199": 1.26}, "broken_bonds_angstrom": {"Hf50–O151": 3.1, "Hf63–O190": 3.44, "Hf69–O166": 3.1, "Hf69–O190": 3.28, "Hf73–O105": 3.26, "Hf73–O141": 3.85, "Hf74–O143": 3.46, "Hf75–O95": 3.42, "Hf92–O174": 3.14, "Hf94–O144": 3.03}}]}, "charge +3": {"r²SCAN": [{"eV_higher": 0.2, "net_spin_moment_mu_B": 0, "new_bonds_angstrom": {"Hf58–O159": 2.34, "Hf59–O128": 2.25, "Hf69–O95": 2.08, "Hf69–N199": 2.17, "Hf73–O137": 2.75, "Hf74–O138": 2.23, "Hf75–O99": 2.09, "Hf75–O132": 2.21, "Hf92–O145": 2.42, "Hf93–O130": 2.26, "O166–N199": 1.53, "O190–N199": 1.39}, "broken_bonds_angstrom": {"Hf59–O155": 3.39, "Hf63–O190": 3.69, "Hf73–O141": 3.28, "Hf74–O143": 3.37, "Hf75–O95": 3.37, "Hf92–O98": 3.08, "Hf92–O174": 3.09, "Hf93–O180": 3.1, "Hf94–O144": 3.2}}, {"eV_higher": 0.43, "net_spin_moment_mu_B": 0, "new_bonds_angstrom": {"S2–N199": 1.5, "Hf69–O95": 2.13, "Hf69–N199": 2.29, "Hf75–O132": 2.61, "Hf89–O166": 2.78}, "broken_bonds_angstrom": {"Hf52–O95": 3.62, "Hf74–O143": 3.51}}, {"eV_higher": 0.48, "net_spin_moment_mu_B": 0, "new_bonds_angstrom": {"Hf58–O159": 2.52, "Hf69–O95": 2.27, "Hf69–N199": 2.26, "Hf73–O137": 2.8, "Hf75–O99": 2.3, "Hf75–O132": 2.1, "Hf77–N199": 2.25, "Hf93–O130": 2.32, "O95–N199": 1.26}, "broken_bonds_angstrom": {"Hf52–O95": 3.06, "Hf73–O141": 3.24, "Hf74–O143": 3.34, "Hf75–O95": 3.12}}, {"eV_higher": 0.54, "net_spin_moment_mu_B": 0, "new_bonds_angstrom": {"S2–N199": 1.53, "Hf69–O95": 2.15, "Hf69–N199": 2.39, "Hf75–N199": 2.67}, "broken_bonds_angstrom": {"Hf52–O95": 3.43}}, {"eV_higher": 1.23, "net_spin_moment_mu_B": 0, "new_bonds_angstrom": {"Hf58–O159": 2.48, "Hf69–O95": 2.17, "Hf75–O99": 2.28, "Hf75–O132": 2.23, "Hf75–N199": 2.28, "Hf77–O121": 2.22, "Hf77–O141": 2.25, "Hf93–O130": 2.3, "O95–N199": 1.48, "O139–N199": 1.41}, "broken_bonds_angstrom": {"Hf50–O151": 3.08, "Hf52–O95": 3.89, "Hf70–O155": 2.93, "Hf73–O141": 3.44, "Hf75–O139": 3.23, "Hf77–O95": 3.73}}]}, "charge +2": {"r²SCAN": [{"eV_higher": 0.26, "net_spin_moment_mu_B": 1, "new_bonds_angstrom": {"Hf69–O95": 2.24, "Hf69–N199": 2.19, "Hf75–O99": 2.41, "Hf75–O132": 2.19, "Hf75–N199": 2.88, "Hf77–N199": 2.22, "O95–N199": 1.39}, "broken_bonds_angstrom": {"Hf52–O95": 2.91, "Hf74–O143": 3.47, "Hf75–O95": 2.91}}, {"eV_higher": 0.3, "net_spin_moment_mu_B": 1, "new_bonds_angstrom": {"Hf58–O159": 2.46, "Hf69–O95": 2.05, "Hf69–N199": 2.16, "Hf75–O99": 2.5, "Hf89–N199": 2.15, "O190–N199": 1.34}, "broken_bonds_angstrom": {"Hf52–O95": 3.78, "Hf69–O190": 3.16, "Hf73–O141": 3.07, "Hf74–O143": 3.13}}, {"eV_higher": 1.29, "net_spin_moment_mu_B": 1, "new_bonds_angstrom": {"Hf69–N199": 2.16, "Hf75–O99": 2.24, "Hf75–O132": 2.24, "Hf75–N199": 2.15, "Hf92–O145": 2.59, "O166–N199": 1.41}, "broken_bonds_angstrom": {"Hf75–O95": 3.32, "Hf92–O174": 3.08}}]}, "charge +1": {"HSE06": [{"eV_higher": 0.05, "net_spin_moment_mu_B": 0, "new_bonds_angstrom": {"S2–N199": 1.57, "Hf69–N199": 2.26, "Hf75–N199": 2.41}}], "r²SCAN": [{"eV_higher": 0.64, "net_spin_moment_mu_B": 0, "new_bonds_angstrom": {"Hf69–O95": 2.29, "Hf69–N199": 2.17, "Hf75–N199": 2.15, "Hf77–N199": 2.28, "Hf89–O166": 2.7, "O95–N199": 1.56}, "broken_bonds_angstrom": {"Hf74–O143": 3.44}}, {"eV_higher": 1.6, "net_spin_moment_mu_B": 2, "new_bonds_angstrom": {"Hf69–N199": 2.17, "Hf75–N199": 2.22}}]}}, "charges_tried_and_not_held_with_the_passivant": {"HSE06": {"0": "an electron lay in the stack's own empty states, wholly or in part"}, "HISS": {"−1": "the charge or a change of bonds went elsewhere in the stack"}}, "run_times": ["r²SCAN relaxation in our DFT code, 9 runs (197 to 198 atoms): 98 to 1,259 s each on 16 vCPUs (AMD EPYC).", "search of the defect's forms with the learned potential PET-MAD, 4 runs (197 to 198 atoms): 145 to 410 s each on 16 vCPUs (AMD EPYC, Intel Xeon).", "r²SCAN single point with a search for lower states in our DFT code, 3 runs (197 to 198 atoms): 433 to 791 s each on 16 vCPUs (AMD EPYC).", "r²SCAN rough single points on the proposed forms in our DFT code, 9 runs (197 to 198 atoms): 27 to 194 s each on 16 vCPUs (AMD EPYC, AMD EPYC 9755, Intel Xeon, Intel Xeon 6975P-C, Intel Xeon Platinum 8259CL).", "relaxations with a learned potential, and not DFT, 13 runs (197 to 198 atoms): 6 to 15 s each on one shared H100.", "HSE06 relaxation in our DFT code, 3 runs (197 to 198 atoms): 648 to 1,889 s each on 16 vCPUs (AMD EPYC).", "HSE06 single point with a search for lower states in our DFT code, 3 runs (197 to 198 atoms): 58 to 70 s each on one H200.", "HSE06 relaxation in our DFT code, 2 runs (197 atoms): 26 to 103 s each on one H200.", "r²SCAN relaxation in our DFT code, 52 runs (198 atoms): 14 to 64 s each on one H100.", "r²SCAN single point with a search for lower states in our DFT code, 9 runs (198 atoms): 16 to 34 s each on one H100.", "HSE06 relaxation in our DFT code, 15 runs (198 atoms): 21 to 89 s each on one H100.", "HSE06 single point with a search for lower states in our DFT code, 8 runs (198 atoms): 49 to 72 s each on one H100.", "HISS single point with a search for lower states in our DFT code, 2 runs (197 atoms): 81 to 287 s each on one H200.", "HISS single point with a search for lower states in our DFT code, 7 runs (198 atoms): 67 to 176 s each on one H100.", "TASK single point with a search for lower states in our DFT code, 3 runs (197 to 198 atoms): 451 to 1,059 s each on 16 vCPUs (AMD EPYC).", "TASK single point with a search for lower states in our DFT code, 6 runs (198 atoms): 16 to 28 s each on one H100."]}